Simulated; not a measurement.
{"formula": "C4H6S4", "space_group": "P2_1/c", "property": "band gap", "method": {"name": "HSE06, without phonons or spin–orbit coupling, but for the values that name the coupling", "program": "dft", "known_error": ""}, "notes": ["HSE06's band edges were sought on its k-mesh, at points where the ground state's bands lie at or near their edges, and where its own levels pointed to a narrower gap. So a place that symmetry doesn't fix is usually taken from those bands, and is only rough.", "Coordinates of k are in the reciprocal axes of the conventional cell."], "values": {"band_gap_eV": 1.8, "gap_type": "indirect", "valence_top_at": "near k = (0.05, 0.05, 0.42)", "conduction_bottom_at": "zone-boundary point k = (0.5, 0, 0)", "least_direct_gap_eV": 1.92, "least_direct_gap_at": "zone-boundary point k = (0.5, 0, 0)", "band_gap_with_spin_orbit_eV": 1.79}, "structure": {"cell": {"a": 3.839, "b": 11.482, "c": 8.026, "beta": 98.48}, "sites": [["C", "4e", 0.0463, 0.1251, 0.1472], ["C", "4e", 0.419, 0.0061, 0.4096], ["H", "4e", 0.0979, 0.7058, 0.386], ["H", "4e", 0.1273, 0.5498, 0.3741], ["H", "4e", 0.2611, 0.1167, 0.073], ["S", "4e", 0.212, 0.1383, 0.3668], ["S", "4e", 0.4402, 0.5988, 0.7712]], "relaxed_in": "r²SCAN+rVV10", "starting_structure": "a measured one from the Crystallography Open Database"}, "ground_state": {"method": "r²SCAN+rVV10", "program": "dft", "energy_above_hull_meV_per_atom": 152, "band_gap_eV": 1.06, "magnetic_order": "none"}, "notes_on_the_results": {"notes": ["The gap with spin–orbit coupling is HSE06's, less the 0.01 eV that the coupling takes from the gap in r²SCAN on this structure.", "The remaining notes are on the crystal's structure and ground state.", "Its volume ends 7% smaller than in the measured structure from which it began. The calculation leaves out thermal and zero-point expansion."]}, "run_times": {"this_property": ["HSE06 single point with band energies (28 atoms, 48 k-points, bands at 6 k-points): 29 s on 16 vCPUs (AMD EPYC).", "r²SCAN single point (28 atoms, 24 k-points): 10 s on 4 vCPUs (Intel Xeon).", "r²SCAN single point (28 atoms, 120 k-points): 10 s on 16 vCPUs (AMD EPYC).", "r²SCAN single point with band energies, 4 runs (28 atoms, 24 k-points): from 6 s (bands at 17 k-points) to 12 s (bands at 99 k-points) on 16 vCPUs (AMD EPYC), summing to 33 s.", "r²SCAN+SOC single point with band energies (28 atoms, 24 k-points, with a search for the band edges over many further k-points): 14 s on 16 vCPUs (AMD EPYC).", "Together these used 24 vCPU-minutes.", "Of these, the runs added for a study of the band edges with spin–orbit coupling (methods run: r²SCAN, r²SCAN+SOC) used 16 vCPU-minutes.", "A calculation may also rest on runs that weren't added for it."]}}